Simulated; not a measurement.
{"title": "S in place of Si, by its depth in H-covered Si(111)", "sort": "surface segregation", "process": "epitaxy on Si from the vapour, or its doping, pretreatment or contamination", "equation": "S (deep) + Si (shallow) → S (shallow) + Si (deep)", "surface": "H-covered Si(111): unreconstructed. Each dangling bond bears H.", "series": [{"series": "surface segregation, as the dopant changes (crystal: Si; face: (111); cover: H)", "what_changes": "the dopant", "here": "S"}, {"series": "surface segregation, as the face changes (dopant: S; crystal: Si; cover: H)", "what_changes": "the face", "here": "(111)"}, {"series": "surface segregation, as the crystal changes (dopant: S; face: (111); cover: H)", "what_changes": "the crystal", "here": "Si"}], "method": {"slab": "The slab has 12 atomic layers, and was built at the bulk's r²SCAN+rVV10 lattice constants. Its lowest two layers are held, as is the underside's ending of H. The top's reconstruction and cover were chosen, and weren't tested against others. The dopant was relaxed from the lattice's sites, and from those with four neighbours in the lattice also with one bond stretched. No other form, such as an interstitial, was searched for. For this record DFT relaxed all but the 27 held atoms of the slab's 126 (Si₁₀₇H₁₈S), in a periodic cell of 11.53 by 11.53 Å at 120° (1.15 nm²) that is 32.5 Å high.", "dft": "Plane-wave PAW DFT in our DFT code, with a cutoff of 510 eV (around which the plane waves fade out), a 2×2 mesh of k-points shifted from Γ by 0.5 and 0.5 of a step, Gaussian smearing of 0.02 eV and a dipole correction. Each gas is one molecule in a box, at the same cutoff. Structures were converged on r²SCAN+rVV10's own forces, to 0.03 eV/Å unless a doubt says otherwise, by our optimiser, in which a learned potential only chooses the next point. Each energy is then a single point with a search for lower electronic states, magnetic ones included. The values in HSE06-D3(BJ), rev-vdW-DF2 and RPBE are such single points on r²SCAN+rVV10's structures, and not those methods' own minima or saddles. RPBE has no dispersion term, so can put a state that dispersion binds, as it does a large adsorbed molecule, far too high.", "search": "Each slab was relaxed by DFT from the built lattice, with no search for rebuilt forms, so a lower form may exist.", "warnings": "The optimiser's points go through the program's interface for dynamics, which can warn of a trajectory's energy whenever the search jumps to an unrelated structure. A real change of electronic state at a given structure shows against its single point, and is then listed as a doubt."}, "known_errors": ["This sort of step missed our check against measurements. Against 6 measured segregation enthalpies on Si(001) and Ge(001), r²SCAN+rVV10 was off by 0.29 eV on average (53% of their mean size), and too low in 4. On the same structures the error was 0.30 eV (53%) in HSE06-D3(BJ), 0.26 eV (47%) in rev-vdW-DF2, 0.28 eV (51%) in RPBE. Of 9 differences over 0.3 eV between those cases, r²SCAN+rVV10 had the right sign in 8, and was off by 0.39 eV (72%) on average. The references are all one laboratory's, from growth that may not have reached equilibrium, and no compound was checked.", "On our structures, mostly of non-metals, VASP's single points repeated 133 of r²SCAN+rVV10's barriers to 0.008 eV on average (1% of their mean size), and 159 reaction energies to 0.012 eV (1%). A finer k-mesh moved such values by under 0.01 eV on average (under 1%), and by 0.17 eV at most.", "Segregation energies can depend more on the k-mesh than that average, where the dopant gives a carrier. A dopant can also give its carrier to the surface's own states, and its energy then needn't have levelled off by the deep reference's layer.", "Energies are electronic ones, extrapolated to no smearing, with no zero-point, thermal or entropy terms and no spin–orbit coupling. They hold for this slab and coverage, and the slab's size wasn't varied for this case."], "doubts": ["Some of these results are doubtful; see the notes after them."], "values": [{"quantity": "segregation energy to the top atomic layer", "definition": "The neutral slab's energy with the S atom there, less that with it in the eighth atomic layer, so it's negative where the shallower site is favoured. There is one S atom to 115 Å² of the face, so neither state is the dilute bulk's. In a covered site the S atom starts bonded to that site's H. A state whose carrier was spread out was also relaxed from the structure and moments of one in which it's trapped.", "eV": {"r²SCAN+rVV10": -0.19, "HSE06-D3(BJ)": -0.38, "rev-vdW-DF2": -0.2, "RPBE": -0.28}, "agreement": "The slab's 3 methods with dispersion agree on the sign, and span 0.19 eV, or 100% of r²SCAN+rVV10's value. RPBE, without dispersion, has the same sign as r²SCAN+rVV10."}, {"quantity": "segregation energy to the second atomic layer", "definition": "As for the value before, at this site.", "eV": {"r²SCAN+rVV10": 0.06, "HSE06-D3(BJ)": 0.02, "rev-vdW-DF2": 0.11, "RPBE": 0.13}, "agreement": "The slab's 3 methods with dispersion agree on the sign, and span 0.09 eV. RPBE, without dispersion, has the same sign as r²SCAN+rVV10."}, {"quantity": "segregation energy to the third atomic layer", "definition": "As for the value before, at this site.", "eV": {"r²SCAN+rVV10": 0.02, "HSE06-D3(BJ)": -0.02, "rev-vdW-DF2": 0.05, "RPBE": 0.06}, "agreement": "The slab's 3 methods with dispersion lie on both sides of zero, and span 0.07 eV."}, {"quantity": "segregation energy to the fourth atomic layer", "definition": "As for the value before, at this site.", "eV": {"r²SCAN+rVV10": -0.01, "HSE06-D3(BJ)": -0.04, "rev-vdW-DF2": 0.02, "RPBE": 0.02}, "agreement": "The slab's 3 methods with dispersion lie on both sides of zero, and span 0.06 eV."}, {"quantity": "segregation energy to the top atomic layer, with that site's H gone to the gas as ½ H₂", "definition": "The energy of the slab with a bare S atom in its top layer and of half a H₂ molecule, less that of the wholly covered slab with the S atom in the eighth atomic layer.", "eV": {"r²SCAN+rVV10": -1.29, "HSE06-D3(BJ)": -1.31, "rev-vdW-DF2": -1.26, "RPBE": -1.43}, "agreement": "The slab's 3 methods with dispersion agree on the sign, and span 0.05 eV, or 4% of r²SCAN+rVV10's value. RPBE, without dispersion, has the same sign as r²SCAN+rVV10."}], "notes": ["HSE06-D3(BJ)'s values are less sure, since the program warned of the state “S in the top atomic layer”, the state “S in the third atomic layer”, the state “S in the fourth atomic layer” and the state “S in the eighth atomic layer” (dispersion reference change).", "In HSE06-D3(BJ) the total moment of 5 of the states doesn't fit the number of electrons, since levels are partly filled over the k-points. A state with a gap may lie lower in that method."], "states": {"about": "All of these are r²SCAN+rVV10's, unless a key names another method. An atom's number is its place in the cell, and a bonded neighbour is any atom within about 1.3 times the sum of the covalent radii, which at a saddle can be a mere contact. Bader's charges are left out where their basins were doubtful, and on a slab with covalent bonds between like atoms, where their signs can mislead. Löwdin's are on another scale, and are too positive by the electrons that their orbitals miss, as their mean shows. Atoms' moments are Hirshfeld's. A slab's gap and edges are those of the whole thin slab at its k-points, surface states and underside included, so they aren't the material's own. Those points omit Γ, so they can overstate even the slab's gap, and serve only to compare states. Where a molecule has no bound empty level, its LUMO is a state of its box. The dipole is the whole cell's, and is positive where its positive end is on top.", "each": [{"state": "S in the top atomic layer", "formula": "Si₁₀₇H₁₈S", "forms_relaxed_by_dft": 2, "bonded_neighbours_Å": {"S5": "H125 1.42, Si14 2.30, Si18 2.30"}, "loewdin_charges_e": {"S5": 0.07, "mean of all atoms": 0.04}, "gap_eV": {"r²SCAN+rVV10": 0.83, "HSE06-D3(BJ)": 1.18}, "band_edges_from_the_vacuum_eV": {"r²SCAN+rVV10": {"highest_filled": -4.66, "lowest_empty": -3.83}, "HSE06-D3(BJ)": {"highest_filled": -4.81, "lowest_empty": -3.63}}, "dipole_e_Å": 0.04, "positions_Å": "S5 2.46 5.24 24.29; Si14 2.02 3.27 23.19; Si18 3.95 6.60 23.19; H125 3.56 4.60 24.90"}, {"state": "S in the second atomic layer", "formula": "Si₁₀₇H₁₈S", "forms_relaxed_by_dft": 2, "bonded_neighbours_Å": {"S14": "Si23 2.26, Si1 2.29, Si5 2.30"}, "loewdin_charges_e": {"S14": -0.08, "mean of all atoms": 0.04}, "moments_muB": {"cell": -1.0, "Si2": -0.41}, "gap_eV": {"r²SCAN+rVV10": 0.0, "HSE06-D3(BJ)": 0.0}, "dipole_e_Å": 0.13, "positions_Å": "Si1 0.05 2.20 23.77; Si5 1.97 5.51 23.77; S14 1.85 3.37 22.96; Si23 1.90 3.34 20.70"}, {"state": "S in the third atomic layer", "formula": "Si₁₀₇H₁₈S", "forms_relaxed_by_dft": 2, "bonded_neighbours_Å": {"S23": "Si14 2.24, Si32 2.34, Si28 2.35"}, "loewdin_charges_e": {"S23": -0.09, "mean of all atoms": 0.04}, "moments_muB": {"cell": 1.0, "Si31": 0.34}, "gap_eV": {"r²SCAN+rVV10": 0.0, "HSE06-D3(BJ)": 0.0}, "dipole_e_Å": 0.12, "positions_Å": "Si14 2.05 3.26 23.03; S23 2.14 3.20 20.79; Si28 1.96 0.99 20.05; Si32 3.97 4.47 20.05"}, {"state": "S in the fourth atomic layer", "formula": "Si₁₀₇H₁₈S", "forms_relaxed_by_dft": 3, "bonded_neighbours_Å": {"S31": "Si40 2.30, Si22 2.34, Si26 2.34"}, "loewdin_charges_e": {"S31": -0.1, "mean of all atoms": 0.04}, "moments_muB": {"cell": -1.0, "Si23": -0.36}, "gap_eV": {"r²SCAN+rVV10": 0.0, "HSE06-D3(BJ)": 0.0}, "dipole_e_Å": 0.03, "positions_Å": "Si22 -1.92 3.26 20.74; Si26 0.06 6.69 20.74; S31 -0.10 4.50 19.93; Si40 -0.04 4.46 17.63"}, {"state": "S in the eighth atomic layer", "formula": "Si₁₀₇H₁₈S", "forms_relaxed_by_dft": 3, "bonded_neighbours_Å": {"S68": "Si77 2.31, Si59 2.36, Si55 2.36"}, "loewdin_charges_e": {"S68": -0.1, "mean of all atoms": 0.04}, "moments_muB": {"cell": -1.0, "Si56": -0.31}, "gap_eV": {"r²SCAN+rVV10": 0.0, "HSE06-D3(BJ)": 0.0}, "dipole_e_Å": -0.07, "positions_Å": "Si55 -0.02 2.16 14.50; Si59 1.97 5.59 14.50; S68 1.82 3.39 13.66; Si77 1.88 3.35 11.35"}, {"state": "S in the top atomic layer, without that site's H", "formula": "Si₁₀₇H₁₇S", "forms_relaxed_by_dft": 1, "bonded_neighbours_Å": {"S5": "Si17 2.30, Si18 2.34, Si14 2.34"}, "loewdin_charges_e": {"S5": -0.16, "mean of all atoms": 0.04}, "gap_eV": {"r²SCAN+rVV10": 0.0, "HSE06-D3(BJ)": 0.0}, "dipole_e_Å": 0.11, "positions_Å": "S5 1.94 5.54 23.83; Si14 1.89 3.30 23.13; Si17 0.04 6.63 23.12; Si18 3.85 6.70 23.13"}, {"state": "H₂ in the gas", "formula": "H₂", "bonded_neighbours_Å": {"H1": "H2 0.74"}, "loewdin_charges_e": {"H1": 0.04, "mean of all atoms": 0.04}, "homo_lumo_gap_eV": {"r²SCAN+rVV10": 10.91, "HSE06-D3(BJ)": 11.48}}]}, "notes_on_the_results": {"doubts": ["In the state “S in the top atomic layer”, S5–Si17 has opened to 2.86 Å, so the dopant doesn't have all of that site's bonds.", "In the state “S in the fourth atomic layer”, Si23–S31 has opened to 2.85 Å, so the dopant doesn't have all of that site's bonds."]}, "run_times": ["r²SCAN+rVV10 relaxation in our DFT code, with the learned potential PET-MAD choosing the steps, 18 runs (125 to 126 atoms): 71 to 1,383 s each on 16 vCPUs (AMD EPYC, Intel Xeon).", "r²SCAN+rVV10 single point in our DFT code, with a search for lower electronic states, 18 runs (125 to 126 atoms): 147 to 883 s each on 16 vCPUs (AMD EPYC, AMD EPYC 9755, Intel Xeon).", "r²SCAN+rVV10 relaxation of a molecule in our DFT code, with the learned potential PET-MAD choosing the steps (2 atoms): 15 s on 8 vCPUs (AMD EPYC).", "r²SCAN+rVV10 single point of a molecule in our DFT code, with a search for lower electronic states (2 atoms): 18 s on 8 vCPUs (AMD EPYC).", "rev-vdW-DF2 single point in our DFT code, with a search for lower electronic states, 6 runs (125 to 126 atoms): 101 to 670 s each on 16 vCPUs (AMD EPYC, Intel Xeon, Intel Xeon 6975P-C).", "RPBE single point in our DFT code, with a search for lower electronic states, 6 runs (125 to 126 atoms): 117 to 303 s each on 16 vCPUs (AMD EPYC, Intel Xeon).", "HSE06-D3(BJ) single point in our DFT code, with a search for lower electronic states, 3 runs (126 atoms): 18 to 37 s each on one H100.", "HSE06-D3(BJ) single point in our DFT code, with a search for lower electronic states, 3 runs (125 to 126 atoms): 934 to 1,181 s each on 16 vCPUs (AMD EPYC 9755, Intel Xeon Platinum 8488C).", "rev-vdW-DF2 single point of a molecule in our DFT code, with a search for lower electronic states (2 atoms): 9 s on 8 vCPUs (AMD EPYC).", "RPBE single point of a molecule in our DFT code, with a search for lower electronic states (2 atoms): 6 s on 8 vCPUs (AMD EPYC).", "HSE06-D3(BJ) single point of a molecule in our DFT code, with a search for lower electronic states (2 atoms): 9 s on 8 vCPUs (AMD EPYC).", "ωB97M-V single point of a molecule in our DFT code, with a search for lower electronic states (2 atoms): 22 s on 8 vCPUs (AMD EPYC)."]}